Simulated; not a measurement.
{"formula": "HgIn2F2", "space_group": "I4/mmm", "property": "relaxed structure and formation energy", "method": {"name": "r²SCAN", "program": "our DFT code", "known_error": "On oxides and halides in our tests, it missed measured formation enthalpies by 0.07 eV per atom and volumes by 1% on average. Its competing phases and elements may have used any of our builds. Put on one zero, their energies agreed within 0.13 meV per atom in nine of ten, but about one magnetic run in fifty ended in another state."}, "notes": ["A learned potential took the relaxation's first steps, and DFT finished it. No distortion of lower symmetry was looked for, except any that an order of spins or orbitals brings, so the crystal may be unstable against one.", "The values with spin–orbit coupling rest on a further run, with no atom moved. All the others leave it out. In our tests on six compounds, our DFT code and VASP differed by 0.01 eV per atom on average in the coupling's effect on the formation energy.", "The hull is built from a list of measured and predicted phases of these elements, in the same method. Most of those were relaxed by a learned potential and then loosely by DFT, which in a few left the potential's cell as it was.", "The states at the Fermi level are averaged over about 0.1 eV.", "Our list of phases has no other structure of this formula, so none was compared."], "values": {"formation_energy_eV_per_atom": -1.472, "energy_above_hull_meV_per_atom": 36, "cohesive_energy_eV_per_atom": 2.88, "band_gap_eV": 0.0, "states_at_fermi_level_per_eV_per_atom": 0.08, "unenhanced_sommerfeld_coefficient_mJ_per_K2_per_mol_of_atoms": 0.18, "density_g_per_cm3": 7.3, "volume_Å3_per_atom": 21.29, "magnetic_order": "none", "formation_energy_with_spin_orbit_eV_per_atom": -1.46, "band_gap_with_spin_orbit_eV": 0.0, "states_at_fermi_level_with_spin_orbit_per_eV_per_atom": 0.08, "dimensions_of_bonding": 3, "is_polar": false, "nearest_neighbours_Å": {"In–F": 2.43, "Hg–In": 3.43}, "neighbours": {"Hg": "8 In at 3.43 Å", "In": "4 F at 2.43 Å and 4 Hg at 3.43 Å", "F": "4 In at 2.43 Å"}, "shortest_distances_of_other_pairs_Å": {"Hg–Hg": 3.92, "In–In": 3.92}, "lowest_mixture_of_other_formulas": [{"formula": "InF2", "space_group": "C2/c", "share_of_atoms": 0.6, "formation_energy_eV_per_atom": -2.498, "structure_is_from": "Alexandria"}, {"formula": "HgIn", "space_group": "R-3m", "share_of_atoms": 0.4, "formation_energy_eV_per_atom": -0.021, "structure_is_from": "the Materials Project"}], "energy_above_that_mixture_meV_per_atom": 36}, "structure": {"cell": {"a": 3.917, "c": 13.877}, "sites": [["Hg", "2a", 0, 0, 0], ["In", "4e", 0, 0, 0.3537], ["F", "4d", 0, 0.5, 0.25]], "relaxed_in": "r²SCAN", "before_relaxation": {"source": "a calculated one from the Alexandria database", "space_group": "I4/mmm", "cell": {"a": 4.062, "c": 14.385}, "sites": [["Hg", "2a", 0, 0, 0], ["In", "4e", 0, 0, 0.3493], ["F", "4d", 0, 0.5, 0.25]]}}, "notes_on_the_results": {"notes": ["Through its 4 F, In shares edges with 4 In, and corners with 4 In (In–F–In 107°). That count leaves out Hg.", "The formation energy is relative to solid Hg, tetragonal In and F₂ molecules.", "The relaxed crystal is itself among the listed phases, one from Alexandria.", "No lower state came from starting with parallel spins.", "Its electrons could fill whole bands, but these overlap the next by at least 1.07 eV."]}, "run_times": {"relaxation_and_ground_state": ["The learned potential PET-MAD, first guess at the structure, which DFT may not use (5 atoms): 14 s on 4 vCPUs (AMD EPYC).", "Our DFT code, r²SCAN single point, 4 runs (5 atoms): from 5 s (400 k-points, light settings) to 9 s (400 k-points, spin-polarised, light settings) on 4 vCPUs, summing to 27 s.", "Our DFT code, r²SCAN relaxation (5 atoms, 400 k-points, 5 steps): 17 s on 4 vCPUs (Intel Xeon).", "Our DFT code, r²SCAN relaxation (5 atoms, 972 k-points, 5 steps): 8 s on 16 vCPUs (Intel Xeon).", "Our DFT code, r²SCAN single point with band energies (5 atoms, 400 k-points, bands at 184 k-points): 17 s on 4 vCPUs (Intel Xeon).", "Our DFT code, r²SCAN single point with density of states (5 atoms, 243 k-points, 1,944-point k-mesh for the density of states): 5 s on 4 vCPUs (AMD EPYC).", "Our DFT code, r²SCAN+SOC single point with density of states (5 atoms, 243 k-points, 1,944-point k-mesh for the density of states): 11 s on 16 vCPUs (Intel Xeon).", "Together these used 10 vCPU-minutes."]}}